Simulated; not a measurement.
{"series": "Ions by the loss of X from CHBrX, in the gas", "what_changes": "the ligand X", "about": "These values are gathered from the members' own records, and the series may have further members that aren't given here. A pair of members is compared in the methods that have both. The methods disagree on it if two put it in opposite orders, each by more than any stated margin, and it's otherwise too close to tell if one is within that margin. Signs are counted likewise. A percentage is null where the mean size is within the margin. Agreement between methods doesn't show that they're right.", "quantities": [{"quantity": "the threshold at 0 K of dissociative attachment, with the electron on what is lost, in eV", "methods_and_checks": ["A threshold is the least energy that an electron has to bring for the parts at rest, with no barrier or resonance calculated, and a negative one means that the step gives out energy. Single points in PySCF, in a triple-zeta basis with diffuse functions (quadruple zeta for CCSD(T)), on ωB97X-D3(BJ) structures, with a shared spin–orbit shift and, unless the value is vertical, zero-point energy. A member may never have been made. Each ion has the lowest form that any start reached. Other isomers weren't searched for, and may lie lower. Thresholds of attachment aren't checked against measurements."], "members": [{"member": "e⁻ + CHFBr → CHBr + F⁻ (X = F)", "note": "The methods disagree on the spin of CHBr: the triplet is lower in PBE0-D3(BJ), by up to 0.05 eV. The relaxed CHBr is taken as the singlet in every method. In the reference determinant of CCSD(T), CHBr is a mixture of spins (⟨S²⟩ is 0.43, against 0.00 for a pure singlet), which makes CCSD(T) less sure.", "ωB97M-V": 1.48, "PBE0-D3(BJ)": 1.82, "r²SCAN-D4": 1.68, "B2GP-PLYP-D3(BJ)": 1.51, "CCSD(T)": 1.42}, {"member": "e⁻ + CHClBr → CHBr + Cl⁻ (X = Cl)", "note": "The methods disagree on the spin of CHBr: the triplet is lower in PBE0-D3(BJ), by up to 0.05 eV. The relaxed CHBr is taken as the singlet in every method. In the reference determinant of CCSD(T), CHBr is a mixture of spins (⟨S²⟩ is 0.43, against 0.00 for a pure singlet), which makes CCSD(T) less sure.", "ωB97M-V": 0.07, "PBE0-D3(BJ)": 0.42, "r²SCAN-D4": 0.23, "B2GP-PLYP-D3(BJ)": 0.17, "CCSD(T)": 0.06}, {"member": "e⁻ + CHBrI → CHBr + I⁻ (X = I)", "note": "The methods disagree on the spin of CHBr: the triplet is lower in PBE0-D3(BJ), by up to 0.05 eV. The relaxed CHBr is taken as the singlet in every method. In the reference determinant of CCSD(T), CHBr is a mixture of spins (⟨S²⟩ is 0.43, against 0.00 for a pure singlet), which makes CCSD(T) less sure.", "ωB97M-V": -0.63, "PBE0-D3(BJ)": -0.28, "r²SCAN-D4": -0.47, "B2GP-PLYP-D3(BJ)": -0.44, "CCSD(T)": -0.58}], "agreement": {"margin": 0.05, "all methods": {"on_each_member's_sign": {"agree": 3, "disagree": 0}, "on_each_pair's_order": {"agree": 3, "disagree": 0}}, "PBE0-D3(BJ) against ωB97M-V": {"on_each_member's_sign": {"agree": 3, "disagree": 0}, "on_each_pair's_order": {"agree": 3, "disagree": 0}, "mean_difference": 0.347, "mean_absolute_difference_as_percent_of_the_mean_size": 47.7, "mean_absolute_difference_in_changes_between_members_as_percent_of_their_mean_size": 0.5}, "r²SCAN-D4 against ωB97M-V": {"on_each_member's_sign": {"agree": 3, "disagree": 0}, "on_each_pair's_order": {"agree": 3, "disagree": 0}, "mean_difference": 0.173, "mean_absolute_difference_as_percent_of_the_mean_size": 23.9, "mean_absolute_difference_in_changes_between_members_as_percent_of_their_mean_size": 1.9}, "B2GP-PLYP-D3(BJ) against ωB97M-V": {"on_each_member's_sign": {"agree": 3, "disagree": 0}, "on_each_pair's_order": {"agree": 3, "disagree": 0}, "mean_difference": 0.107, "mean_absolute_difference_as_percent_of_the_mean_size": 14.7, "mean_absolute_difference_in_changes_between_members_as_percent_of_their_mean_size": 7.6}, "CCSD(T) against ωB97M-V": {"on_each_member's_sign": {"agree": 3, "disagree": 0}, "on_each_pair's_order": {"agree": 3, "disagree": 0}, "mean_difference": -0.00667, "mean_absolute_difference_as_percent_of_the_mean_size": 5.5, "mean_absolute_difference_in_changes_between_members_as_percent_of_their_mean_size": 5.2}}}, {"quantity": "the threshold at 0 K of dissociative ionisation, in eV", "methods_and_checks": ["A threshold is the least energy that an electron has to bring for the parts at rest, with no barrier or resonance calculated, and a negative one means that the step gives out energy. Single points in PySCF, in a triple-zeta basis with diffuse functions (quadruple zeta for CCSD(T)), on ωB97X-D3(BJ) structures, with a shared spin–orbit shift and, unless the value is vertical, zero-point energy. A member may never have been made. Each ion has the lowest form that any start reached. Other isomers weren't searched for, and may lie lower. The check that follows covers only the members that are marked as within it. On 16 measured thresholds of dissociative ionisation (of halomethanes, three hydrides and three carbonyls), ωB97M-V is off by a mean of 0.25 eV (2.1%), which passes the limit of 3% that was set beforehand, as do its trends."], "members": [{"member": "e⁻ + CHFBr → CHBr⁺ + F + 2 e⁻ (X = F)", "ωB97M-V": 13.81, "PBE0-D3(BJ)": 13.87, "r²SCAN-D4": 13.9, "B2GP-PLYP-D3(BJ)": 13.7, "CCSD(T)": 13.71}, {"member": "e⁻ + CHClBr → CHBr⁺ + Cl + 2 e⁻ (X = Cl)", "ωB97M-V": 12.64, "PBE0-D3(BJ)": 12.77, "r²SCAN-D4": 12.73, "B2GP-PLYP-D3(BJ)": 12.52, "CCSD(T)": 12.53}, {"member": "e⁻ + CHBrI → CHBr⁺ + I + 2 e⁻ (X = I)", "ωB97M-V": 11.29, "PBE0-D3(BJ)": 11.52, "r²SCAN-D4": 11.46, "B2GP-PLYP-D3(BJ)": 11.31, "CCSD(T)": 11.3}], "agreement": {"margin": 0.05, "all methods": {"on_each_member's_sign": {"agree": 3, "disagree": 0}, "on_each_pair's_order": {"agree": 3, "disagree": 0}}, "PBE0-D3(BJ) against ωB97M-V": {"on_each_member's_sign": {"agree": 3, "disagree": 0}, "on_each_pair's_order": {"agree": 3, "disagree": 0}, "mean_difference": 0.14, "mean_absolute_difference_as_percent_of_the_mean_size": 1.1, "mean_absolute_difference_in_changes_between_members_as_percent_of_their_mean_size": 6.7}, "r²SCAN-D4 against ωB97M-V": {"on_each_member's_sign": {"agree": 3, "disagree": 0}, "on_each_pair's_order": {"agree": 3, "disagree": 0}, "mean_difference": 0.117, "mean_absolute_difference_as_percent_of_the_mean_size": 0.9, "mean_absolute_difference_in_changes_between_members_as_percent_of_their_mean_size": 3.2}, "B2GP-PLYP-D3(BJ) against ωB97M-V": {"on_each_member's_sign": {"agree": 3, "disagree": 0}, "on_each_pair's_order": {"agree": 3, "disagree": 0}, "mean_difference": -0.07, "mean_absolute_difference_as_percent_of_the_mean_size": 0.7, "mean_absolute_difference_in_changes_between_members_as_percent_of_their_mean_size": 5.6}, "CCSD(T) against ωB97M-V": {"on_each_member's_sign": {"agree": 3, "disagree": 0}, "on_each_pair's_order": {"agree": 3, "disagree": 0}, "mean_difference": -0.0667, "mean_absolute_difference_as_percent_of_the_mean_size": 0.6, "mean_absolute_difference_in_changes_between_members_as_percent_of_their_mean_size": 4.8}}}, {"quantity": "the threshold at 0 K of dissociative attachment, with the electron on what remains, in eV", "methods_and_checks": ["A threshold is the least energy that an electron has to bring for the parts at rest, with no barrier or resonance calculated, and a negative one means that the step gives out energy. Single points in PySCF, in a triple-zeta basis with diffuse functions (quadruple zeta for CCSD(T)), on ωB97X-D3(BJ) structures, with a shared spin–orbit shift and, unless the value is vertical, zero-point energy. A member may never have been made. Each ion has the lowest form that any start reached. Other isomers weren't searched for, and may lie lower. Thresholds of attachment aren't checked against measurements."], "members": [{"member": "e⁻ + CHFBr → CHBr⁻ + F (X = F)", "ωB97M-V": 3.4, "PBE0-D3(BJ)": 3.45, "r²SCAN-D4": 3.44, "B2GP-PLYP-D3(BJ)": 3.38, "CCSD(T)": 3.29}, {"member": "e⁻ + CHClBr → CHBr⁻ + Cl (X = Cl)", "ωB97M-V": 2.23, "PBE0-D3(BJ)": 2.35, "r²SCAN-D4": 2.27, "B2GP-PLYP-D3(BJ)": 2.2, "CCSD(T)": 2.11}, {"member": "e⁻ + CHBrI → CHBr⁻ + I (X = I)", "ωB97M-V": 0.88, "PBE0-D3(BJ)": 1.1, "r²SCAN-D4": 1.0, "B2GP-PLYP-D3(BJ)": 0.99, "CCSD(T)": 0.88}], "agreement": {"margin": 0.05, "all methods": {"on_each_member's_sign": {"agree": 3, "disagree": 0}, "on_each_pair's_order": {"agree": 3, "disagree": 0}}, "PBE0-D3(BJ) against ωB97M-V": {"on_each_member's_sign": {"agree": 3, "disagree": 0}, "on_each_pair's_order": {"agree": 3, "disagree": 0}, "mean_difference": 0.13, "mean_absolute_difference_as_percent_of_the_mean_size": 6.0, "mean_absolute_difference_in_changes_between_members_as_percent_of_their_mean_size": 6.7}, "r²SCAN-D4 against ωB97M-V": {"on_each_member's_sign": {"agree": 3, "disagree": 0}, "on_each_pair's_order": {"agree": 3, "disagree": 0}, "mean_difference": 0.0667, "mean_absolute_difference_as_percent_of_the_mean_size": 3.1, "mean_absolute_difference_in_changes_between_members_as_percent_of_their_mean_size": 3.2}, "B2GP-PLYP-D3(BJ) against ωB97M-V": {"on_each_member's_sign": {"agree": 3, "disagree": 0}, "on_each_pair's_order": {"agree": 3, "disagree": 0}, "mean_difference": 0.02, "mean_absolute_difference_as_percent_of_the_mean_size": 2.5, "mean_absolute_difference_in_changes_between_members_as_percent_of_their_mean_size": 5.6}, "CCSD(T) against ωB97M-V": {"on_each_member's_sign": {"agree": 3, "disagree": 0}, "on_each_pair's_order": {"agree": 3, "disagree": 0}, "mean_difference": -0.0767, "mean_absolute_difference_as_percent_of_the_mean_size": 3.5, "mean_absolute_difference_in_changes_between_members_as_percent_of_their_mean_size": 4.8}}}]}